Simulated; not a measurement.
{"formula": "MgCoRhSn", "space_group": "F-43m", "property": "a calculation that gave no result", "of": {"calculation": "magnetocrystalline anisotropy", "settings": {"functional": "r2SCAN", "self-consistent": false}}, "method": {"name": "magnetocrystalline anisotropy, for the crystal as relaxed in r²SCAN", "program": "dft"}, "notes": ["The remaining notes are on the crystal's structure and ground state.", "r²SCAN puts the magnetic metals Cr, Fe and Co too low in energy beside many of their compounds, so one that has been made can seem unstable, most of all where that element is among its competing phases.", "r²SCAN can give a metal moments that are too large, or that the real one lacks, and can choose the wrong order."], "caution": "The crystal's structure or ground state is in some doubt; see the notes after the results.", "structure": {"cell": {"a": 6.231}, "sites": [["Mg", "4a", 0, 0, 0], ["Co", "4c", 0.25, 0.25, 0.25], ["Rh", "4d", 0.75, 0.75, 0.75], ["Sn", "4b", 0.5, 0.5, 0.5]], "relaxed_in": "r²SCAN", "starting_structure": "a calculated one from the Open Quantum Materials Database"}, "ground_state": {"method": "r²SCAN", "program": "dft", "energy_above_hull_meV_per_atom": 60, "magnetic_order": "antiferromagnetic"}, "notes_on_the_results": {"notes": ["The anisotropy is not settled, since the spins' response to spin–orbit coupling comes out unstable. An unstable response may be the method's fault, or the calculated collinear order may be no minimum.", "The remaining notes are on the crystal's structure and ground state.", "In its magnetic order, a distortion strains the crystal by up to 1.4%, which is averaged out in the structure that is given."]}, "run_times": {"this_calculation": ["r²SCAN single point with force-theorem magnetic anisotropy, stopped by an error, 3 runs (16 atoms, 147 k-points, spin-polarised): 1.7 to 2.6 min each on 16 vCPUs (Intel Xeon), summing to 6.3 min."]}}